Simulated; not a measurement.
{"formula": "Ba3SrSb2O9", "space_group": "P-1", "property": "point defect", "of": {"defect": "Sr vacancy", "site": ["Sr", "1b", 0, 0, 0.5]}, "method": {"name": "r²SCAN supercell at one k-point, searched from several starting structures in PBEsol, corrected for its size, and set against HSE06's band edges", "program": "VASP 6.6.1, with our DFT code for the band edges and the permittivity, and pydefect 0.10.1 for the correction", "known_error": "This sort of defect wasn't checked systematically, but donors' levels deeper than 0.1 eV were 0.4 eV from measured ones on average, and anion vacancies' 0.6 eV, and localised holes were up to 0.8 eV too deep; formation energies were 0.5 eV off for Schottky and Frenkel pairs, nearly all in halides, and a like calculation of neutral oxygen vacancies was 0.8 eV off."}, "notes": ["The remaining notes are on the crystal's structure and ground state.", "The gap in r²SCAN is typically 20 to 30% too narrow, by our tests."], "caution": "Some of these results are doubtful; see the notes after them.", "structure": {"cell": {"a": 6.114, "b": 6.118, "c": 15.173, "alpha": 90.17, "beta": 91.99, "gamma": 119.79}, "sites": [["Ba", "2i", 0.0115, 1.005, 0.2498], ["Ba", "2i", 0.3087, 0.6465, 0.9067], ["Ba", "2i", 0.3567, 0.6781, 0.5976], ["Sr", "1a", 0, 0, 0], ["Sr", "1b", 0, 0, 0.5], ["Sb", "2i", 0.3087, 0.6493, 0.344], ["Sb", "2i", 0.3591, 0.6874, 0.1562], ["O", "2i", 0.0542, 0.5641, 0.2346], ["O", "2i", 0.0815, 0.327, 0.3939], ["O", "2i", 0.1761, 0.8421, 0.3981], ["O", "2i", 0.1774, 0.3999, 0.0767], ["O", "2i", 0.2756, 0.908, 0.0906], ["O", "2i", 0.3131, 0.1996, 0.891], ["O", "2i", 0.4151, 0.2602, 0.5713], ["O", "2i", 0.4378, 0.486, 0.2544], ["O", "2i", 0.5151, 0.9468, 0.2612]], "relaxed_in": "r²SCAN", "starting_structure": "a measured one from the Crystallography Open Database"}, "values": {"host_band_gap_eV": 5.12, "stable_charges": null, "transition_levels": [{"charges": "+4/+3", "above_valence_band_eV": 0.62, "below_conduction_band_eV": 4.5}, {"charges": "+3/+2", "above_valence_band_eV": 0.91, "below_conduction_band_eV": 4.21}, {"charges": "+2/+1", "above_valence_band_eV": 0.97, "below_conduction_band_eV": 4.16}, {"charges": "+1/0", "above_valence_band_eV": null, "below_conduction_band_eV": null}, {"charges": "0/-1", "above_valence_band_eV": null, "below_conduction_band_eV": null}, {"charges": "-1/-2", "above_valence_band_eV": 1.37, "below_conduction_band_eV": 3.75, "kind": "hole localised at the defect"}], "formation_energy_with_fermi_level_at_valence_band_top_eV": {"+4": 0.0, "+3": 0.62, "+2": 1.53, "+1": 2.5, "0": null, "-1": 4.7, "-2": 6.07}, "formation_energy_with_fermi_level_in_mid_gap_eV": 0.95, "growth_for_these_energies": {"favours_the_defect": "most", "chemical_potentials_from_elements_at_0_K_eV": {"Sr": -5.93}, "in_equilibrium_with": ["O₂ gas at 1000 K and 1 bar", "solid Ba₄Sb₂O₉ (structure by analogy)", "solid BaSb₂O₆ from the Materials Project"]}, "opposite_growth": {"chemical_potentials_from_elements_at_0_K_eV": {"Sr": -3.07}, "in_equilibrium_with": ["solid SrO from the Materials Project", "solid Ba₃Sb₂O₆ from the Materials Project"], "adds_to_formation_energy_eV": 2.86}, "unpaired_electrons": {"+4": 0, "+3": 1, "+2": 2, "+1": 1, "0": 0, "-1": 1, "-2": 0}, "capture_of_a_carrier": {"charge_before": -1, "captures": "electron", "zero_phonon_line_eV": 3.75, "relaxation_energy_eV": 1.48, "mean_phonon_energy_meV": 50, "huang_rhys_factor": null, "classical_barrier_to_nonradiative_capture_eV": 0.87, "emission_peak_if_radiative_eV": 2.27, "emission_width_at_300_K_eV": 0.74}}, "ground_state": {"method": "r²SCAN", "program": "our DFT code", "energy_above_hull_meV_per_atom": 0, "magnetic_order": "none"}, "notes_on_the_results": {"notes": ["Charges from +4 to −2 were calculated, in a supercell of 90 atoms whose images lie 10.6 Å apart. There, at one mean-value k-point, away from Γ, VASP relaxed 56 defect structures with PBEsol, and then, with r²SCAN, the best at each charge that the defect held. A relaxation stops, often at its first step in the second functional, once it is predicted to gain under 4 meV more in the first or 8 meV in the second, and that gain is counted. One that runs out of steps may have up to 50 meV left. The size correction (after Kumagai and Oba) uses a static permittivity of 16 to 28 by axis. Of two sites it is on the one that is lowest at a charge of −2, by 0.01 eV in PBEsol. Its other charges were started only there, and on another site its levels may differ.", "Aligned by the mean electrostatic potential, HSE06's valence-band top lies 0.80 eV below r²SCAN's, and its conduction-band bottom 0.24 eV above r²SCAN's, whose gap is 4.09 eV with the supercell's settings. These values leave out spin–orbit coupling, which hardly changes the ground state's gap. Unless it is said below, a deep level stays put while those edges move, so its depth changes by that edge's shift.", "At the level (−1/−2) the hole is localised on a pair of O that were 2.78 Å apart. Its energy is taken from the orbital that it empties, in the distorted cell with that orbital filled, since r²SCAN would spread it out, and moves with the valence-band top from r²SCAN to HSE06.", "At a charge of −2, its 6 nearest O (at first 2.37 to 2.44 Å away) move by under 0.05 Å on average. At a charge of +1, with one unpaired electron and 90% of the atoms' spin on two O, one O atom nearby moves 2.1 Å, and then has 1 O at 1.37 Å. At a charge of +2, with two unpaired electrons and 87% of the atoms' spin on two O, one O atom nearby moves 1.8 Å towards the site, and then has 1 O at 1.23 Å. At a charge of +3, with one unpaired electron and 85% of the atoms' spin on three O, one O atom nearby moves 2.2 Å, into the empty site, and then has 2 O at 1.37 Å. At a charge of +4, one O atom nearby moves 2.5 Å, into the empty site, and then has 2 O at 1.44 to 1.47 Å, while one other O atom moves 1.6 Å, and 4 atoms have between them formed 3 O–O bonds of 1.44 to 1.47 Å. At a charge of −1 the defect has the localised hole. It is shared by two O, which close from 2.78 to 2.37 Å and hold 55% and 36% of its orbital.", "At a charge of 0 it or the atoms near it can rearrange, but the best such structure that was found misses being stable by 0.57 eV where it comes nearest: one O atom nearby moves 2.1 Å, and then has 1 O at 1.49 Å.", "At a charge of −1 the defect can capture an electron from the conduction-band bottom, which frees 3.75 eV. The atoms then move, by 7.0 amu^½ Å in mass-weighted distance, and give 1.48 eV to phonons, so the emission peaks at 2.27 eV. Of that relaxation, 0.33 eV is the correction for the cell's size, mostly for the ions' polarisation beyond it. The motion and its forces are only those within the cell. By the forces that set off that motion, the phonons' mean energy is 50 meV, and so the Huang–Rhys factor is 30. That makes the band 0.64 eV wide at half its height in the cold, and 0.74 eV at 300 K. The two states' parabolas cross 0.87 eV up, which is the classical barrier to capture without light. Any error in HSE06's gap passes into these energies. Stiff modes rule the phonons' mean energy, and far softer ones the atoms' motion, so that Huang–Rhys factor can't be trusted. The electron is taken from its band's edge, though by this method it first traps itself in this crystal, by 0.75 eV, which would lower the zero-phonon line by as much. In our tests in GaN, this method's emission peaks were 0.15 to 0.9 eV too low.", "At a charge of +4, +3 and +2 at least one starting structure didn't settle, or rearranged the whole cell, and is left out. At a charge of 0 or above, the vacancy's holes can bond the anions around it in many ways. So further starting structures brought those anions together, or moved one towards the empty site. The most promising new structures, if any, were also relaxed in r²SCAN, and count where it finds them clearly lower. A still lower one isn't ruled out.", "The closed shell at a charge of 0 came out unstable beside a stable open one, from whose structure it wasn't started. So a lower form or spin of it may have been missed, and its energy and levels aren't settled. By this method a hole also traps itself in the perfect crystal, by 0.89 eV, so no more than the rest of its depth binds it to the defect.", "These numbers aren't settled, and are only for information. The charges that came out stable are +4, +3, +2, +1, −1 and −2. With the Fermi level at the valence-band top, the formation energy came out at 4.16 eV at a charge of 0. Counted from the valence-band top, the runs put the level (+1/−1) at 1.10 eV.", "O₂ is taken as no richer than at 1000 K and 1 bar, and all else is at 0 K. With the Fermi level less than 2.09 eV below the conduction-band bottom its energy is below zero, so it would form until it had pushed the Fermi level back.", "The level (+4/+3) lies inside r²SCAN's own valence band, and would leave the gap if it moved with that edge to HSE06's. By this method, the last hole at a charge of +4, +3 and +2 is bound hardly more deeply, if at all, than one that traps itself in the perfect crystal, which gains 0.89 eV with its self-interaction avoided. So it may belong or pass to the host, and those charges may not be stable. The charge +2 is stable by only 0.03 eV, which is within this method's error, so it may not be stable at all. Each charge's spin was chosen at a k-point that splits degenerate levels, and in PBEsol unless another came close there, so a higher one may be the true one. Only the nearest neighbours are listed, so longer bonds may be left out. HSE06 often makes so wide a gap too narrow, by a few tenths of an eV or, in the widest, by over 2 eV, so levels may lie further from one edge or both than is given, and one just inside the true gap may be missed. The edges' error also passes into the formation energies of charged states, and of those with a shallow or localised carrier."]}, "run_times": {"this_property": ["Our DFT code, r²SCAN single point (30 atoms, 24 k-points): 8 s on 16 vCPUs (Intel Xeon).", "Our DFT code, HSE06 single point with band energies (30 atoms, 12 k-points, bands at 4 k-points): 5.0 min on 16 vCPUs (Intel Xeon).", "Our DFT code, r²SCAN single point with band energies (30 atoms, 50 k-points, bands at 4 k-points): 22 s on 16 vCPUs (Intel Xeon).", "Our DFT code, r²SCAN DFPT Γ-point phonons, permittivity and Born charges with their ground state (30 atoms, 24 k-points, further k-points of its own for the field's response): 2.7 min on 16 vCPUs (AMD EPYC).", "pydefect, finite-size charge corrections, 58 runs: 1 to 4 s each on 4 vCPUs, summing to 2.3 min.", "Its runs, timed or not, include those on the perfect crystal, and any on an element, but not those behind its hull of competing phases."]}}